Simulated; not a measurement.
{"formula": "La2Pd4Sb3As", "space_group": "P-4m2", "property": "electric field gradients and quadrupole couplings", "method": {"name": "r²SCAN", "program": "dft", "known_error": "In our tests on 74 crystals, 83 quadrupole couplings of various elements lay typically 10% from the measured ones, and within 25% four times in five, though small ones can be far off."}, "notes": ["The gradients are for atoms at rest. Vzz is the tensor's principal value of largest size. A coupling is the size of eQVzz/h, for the isotope's tabulated quadrupole moment Q (Stone, IAEA, INDC(NDS)-0833, 2021). A site's number counts its element's sites in the structure's order.", "Spin–orbit coupling is left out, which can move the gradients at and beside Sb. In our tests it moved some heavy elements' by next to nothing, and Bi's in Bi₂Se₃ by over half."], "caution": "Some of these results are doubtful; see the notes after them.", "structure": {"cell": {"a": 4.645, "c": 10.288}, "sites": [["La", "2g", 0, 0.5, 0.2527], ["Pd", "1a", 0, 0, 0], ["Pd", "1b", 0.5, 0.5, 0], ["Pd", "2g", 0, 0.5, 0.6147], ["Sb", "1c", 0.5, 0.5, 0.5], ["Sb", "2g", 0, 0.5, 0.8687], ["As", "1d", 0, 0, 0.5]], "relaxed_in": "r²SCAN", "starting_structure": "a calculated one from the Alexandria database"}, "values": {"sites": {"La": {"Vzz_1e21_V_per_m2": 1.05, "asymmetry": 0.47, "isotope": "139La", "quadrupole_coupling_size_MHz": 5.25, "highest_NQR_line_MHz": 1.1}, "Pd1": {"Vzz_1e21_V_per_m2": null}, "Pd2": {"Vzz_1e21_V_per_m2": null}, "Pd3": {"Vzz_1e21_V_per_m2": null}, "Sb1": {"Vzz_1e21_V_per_m2": -16.4, "asymmetry": 0.0, "isotope": "121Sb", "quadrupole_coupling_size_MHz": 215, "highest_NQR_line_MHz": 64.6}, "Sb2": {"Vzz_1e21_V_per_m2": 2.28, "asymmetry": 0.09, "isotope": "121Sb", "quadrupole_coupling_size_MHz": 29.9, "highest_NQR_line_MHz": 8.95}, "As": {"Vzz_1e21_V_per_m2": -11.7, "asymmetry": 0.0, "Vzz_axis": "along c", "isotope": "75As", "quadrupole_coupling_size_MHz": 87.9, "highest_NQR_line_MHz": 43.9}}}, "ground_state": {"method": "r²SCAN", "program": "dft", "energy_above_hull_meV_per_atom": 15, "magnetic_order": "none"}, "notes_on_the_results": {"notes": ["In 10²¹ V/m², Vzz comes out as −0.71 (asymmetry 0.00) at Pd1, −0.91 (asymmetry 0.00) at Pd2 and +1.3 (asymmetry 0.41) at Pd3. That isn't given as a value, since it's what is left of large parts that cancel, on which our codes have disagreed.", "By Löwdin's projections, As's p orbital along the axis of Vzz holds 1.32 electrons, and the two across it 1.13 each on average. These counts move charge from anions to cations, so they compare only between sites with like neighbours, and to about 0.03 electron. In our tests an imbalance of under 0.2 electron followed the gradient poorly.", "At La, Sb1 and Sb2, a coarser mesh of k-points may change the gradient by up to a quarter, or by 0.04 × 10²¹ V/m² where it is small."]}, "run_times": {"this_property": ["r²SCAN single point with electric field gradients (10 atoms, 1,800 k-points): 42 s on 16 vCPUs (AMD EPYC).", "r²SCAN single point with electric field gradients (10 atoms, 800 k-points): 68 s on 4 vCPUs (AMD EPYC).", "r²SCAN single point (10 atoms, 384 k-points): 48 s on 4 vCPUs (AMD EPYC).", "Together these used 19 vCPU-minutes."]}}